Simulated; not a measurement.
{"step": "Si(CH3)3(N(C(CH3)(NCH(CH3)2))(CH(CH3)2))* → Si(CH3)2(N(C(CH3)(NCH(CH3)2))(CH(CH3)2))* + CH3*", "face": "Co(0001)", "about": "Part of a network of reactions for the thermal atomic layer deposition of Co on itself. The slab was cut from the crystal at rev-vdW-DF2's lattice (a = 2.478, c = 4.003 Å), and is 6.0 Å thick, with its lowest 50% of atoms held. It's a magnet in rev-vdW-DF2, with up to 1.7 μB on an atom, and the learned potentials that proposed its structures take no spin. In rev-vdW-DF2's tests of this slab with Cl, CO and an adatom, a finer k-mesh than the energies' moved an energy of adsorption by up to 0.02 eV (1.2%), a wider cell (where the site was the same) by 0.01 eV (0.7%), and more held layers by 0.02 eV (0.9%), where the percentages are of those energies' mean size. r²SCAN+rVV10 makes the clean slab a stronger magnet than rev-vdW-DF2 does (1.80 μB an atom against 1.67), and can stand apart on it: counted from CH₄ and H₂, it puts a C atom 0.67 eV higher, against at most 0.13 on the pure metals without spin.", "method": "Plane-wave PAW DFT in our DFT code. rev-vdW-DF2 made the structures and vibrations, from starts that learned potentials proposed, and r²SCAN+rVV10, optB88-vdW and RPBE are single points on those structures. optB88-vdW is close kin to rev-vdW-DF2, so their agreement shows little, and RPBE has no dispersion, so it binds large fragments too weakly. A star marks what is adsorbed. Each fragment is alone in its cell on a clean face, where a film that grows is crowded and rough. Energies are electronic, with no zero-point energy unless they say so. The slab is Co100, with its lowest 50 atoms held, in a cell of 1.33 nm² by 25 Å, with a dipole correction. Its k-mesh is 2×2 shifted for structures and 2×2 shifted for energies, which are extrapolated from a Gaussian smearing of 0.2 eV. Each energy had a search for lower electronic states. rev-vdW-DF2's also tested for a magnet, and the other methods have spin only where it found one. Wavenumbers are with the slab held still, so by the reduced mass the stretch of a bond to one of its atoms is too low, by up to about half where that atom is much the lighter. Reactants and products are each at their lowest found, and apart, from runs that aren't among those timed here. For a metal complex that any cycle doses, a whole silane, H2, O2, O3 and N2O, that is only among the forms in which it lands from the gas. Free molecules and solids were relaxed in rev-vdW-DF2 too, in cells and meshes of their own, and each method has one cutoff for them and the slab. Atoms count as bonded within 1.22 times the sum of their covalent radii plus 0.1 Å, and hollows of different stacking aren't told apart.", "search": "The learned potential PET-MAD began 36 scans and 80 guesses with the bonds half made, and refined the lowest, which it also tried at 24 other places. Another learned potential climbed from 32 copies of the lowest tops. DFT tried 2 of the lowest paths, and a lower one may exist. Moves between sites and conformers are taken to be faster than the step. One calculator jumped between all these structures, which is the likely cause of any warning on its trajectory's energy.", "known_errors": ["Against 15 barriers of small molecules on Ru, Rh, Ir and NiAl, derived from measurements (three are those of functionals that match molecular beams, one of them RPBE), the mean absolute error was 0.41 eV (46% of the mean size) in rev-vdW-DF2, 0.50 (55%) in r²SCAN+rVV10, 0.35 (39%) in optB88-vdW and 0.16 (18%) in RPBE. On average rev-vdW-DF2 put the 7 from the gas 0.56 eV (77%) too low, the 5 splittings on the surface 0.29 eV (31%) too low and the 3 recombinations 0.28 eV (22%) too high. In rev-vdW-DF2, 29 differences between them of over 0.2 eV (0.87 on average) were 58% off, and 86% had the right sign. So rev-vdW-DF2 missed our pass mark (0.2 eV and 25%, with differences under 50% off and 85% right in sign). RPBE met it. Trends between faces are barely tested. No measured case had a halogen, a precursor or a large ligand, or was on Mo or a silicide.", "A random 162 steps were searched again on PET-MAD alone, about three times as hard and from another seed. In rev-vdW-DF2 its top was over 0.1 eV lower (about 14% of a typical barrier) in 24, and that much higher in 11. Only 10 of the lower ones were converged saddles that lead to the products, and those were at most 0.5 eV lower.", "As a test of the program alone, VASP made r²SCAN+rVV10 single points on the same structures for 1099 steps of smaller fragments without spin. Its barriers differed from our DFT code's by a mean 0.004 eV (0.6% of their mean size), and by at most 0.03."], "outcome": "The top is a saddle that was converged on DFT's forces, with a negative curvature along its mode. DFT relaxations from its two sides gave the structures before and after it. Those could stop at 0.05 eV/Å, so either may be a shelf and no true minimum.", "top_above_the_reactants_eV": {"rev-vdW-DF2": 1.24, "r²SCAN+rVV10": 1.17, "optB88-vdW": 1.56, "RPBE": 3.11, "range": "1.94 eV, 110% of their mean size (0.39 eV without RPBE)"}, "top_above_the_free_molecule_eV": {"rev-vdW-DF2": 0.29, "r²SCAN+rVV10": 0.0, "optB88-vdW": 0.36, "RPBE": 3.86, "range": "3.86 eV, 342% of their mean size (0.36 eV without RPBE)", "signs": "too near zero to tell"}, "reaction_energy_eV": {"rev-vdW-DF2": -0.99, "r²SCAN+rVV10": -1.08, "optB88-vdW": -0.72, "RPBE": 0.44, "range": "1.52 eV, 188% of their mean size (0.36 eV without RPBE)", "signs": "differ, but only by RPBE's"}, "rates": {"about": "By transition-state theory, at kT/h over the highest in free energy of the top and the two sides, with no tunnelling, diffusion or count of equivalent paths. Where two fragments meet, a constant is per site, and is to be multiplied by both coverages. The adsorbate's atoms vibrate harmonically on a rigid slab, with imaginary modes and those under 50 cm⁻¹ raised to that, which understates the entropy of what is loosely bound.", "°C": [200, 300, 400], "forward": {"rev-vdW-DF2_zero_point_change_to_the_top_eV": -0.06, "rev-vdW-DF2_prefactor_over_the_top_at_300_°C_per_s": "2.4e+09", "log10_rate_constant_per_s": {"rev-vdW-DF2": [-3.0, -0.9, 0.5], "r²SCAN+rVV10": [-2.4, -0.4, 1.0], "optB88-vdW": [-6.5, -3.8, -1.9], "RPBE": [-23.0, -17.4, -13.5], "range": [20.6, 17.0, 14.5], "range_without_RPBE": [4.1, 3.4, 2.9]}}, "backward": {"rev-vdW-DF2_zero_point_change_to_the_top_eV": -0.01, "rev-vdW-DF2_prefactor_over_the_top_at_300_°C_per_s": "3.7e+11", "log10_rate_constant_per_s": {"rev-vdW-DF2": [-12.0, -7.9, -5.1], "r²SCAN+rVV10": [-12.3, -8.2, -5.3], "optB88-vdW": [-12.6, -8.4, -5.5], "RPBE": [-16.7, -11.8, -8.4], "range": [4.7, 3.9, 3.3], "range_without_RPBE": [0.6, 0.5, 0.4]}}, "from_the_gas": {"about": "Of an ideal gas that is trapped at every collision, and then either leaves or takes this step, on 15 sites a nm².", "collisions_per_site_and_s_at_10_Pa": [5500.0, 5000.0, 4600.0], "log10_chance_per_collision": {"rev-vdW-DF2": [-11.5, -11.1, -10.8], "r²SCAN+rVV10": [-8.4, -8.5, -8.6], "optB88-vdW": [-12.3, -11.7, -11.3], "RPBE": [-49.6, -42.5, -37.5], "range": [41.2, 34.0, 28.9], "range_without_RPBE": [3.9, 3.2, 2.7]}}}, "in_rev-vdW-DF2": {"apart": {"Si(CH3)3(N(C(CH3)(NCH(CH3)2))(CH(CH3)2))*": "no bond to the slab", "CH3*": "C to 3 Co", "Si(CH3)2(N(C(CH3)(NCH(CH3)2))(CH(CH3)2))*": "N to 1 Co (×2); Si to 3 Co"}, "along_the_path": {"before": {"eV_against_the_top_on_the_structures_mesh": -0.83, "parting_Si28–C33_Å": 1.88, "bonded": "C to 1 Co; N to 2 Co; H to 1 Co"}, "top": {"eV_against_the_top_on_the_structures_mesh": 0.0, "parting_Si28–C33_Å": 2.09, "bonded": "C to 1 Co (×2); N to 2 Co; H to 1 Co (×2); N to 1 Co; Si to 1 Co"}, "after": {"eV_against_the_top_on_the_structures_mesh": -1.73, "parting_Si28–C33_Å": 3.81, "bonded": "C to 1 Co; N to 2 Co; H to 1 Co; N to 1 Co; Si to 2 Co; C to 3 Co"}}, "at_the_top": {"bonds_to_the_slab_Å": {"C5–Co(s)": [2.06], "N6–Co(s)": [2.01, 2.06], "H8–Co(s)": [1.84], "N17–Co(s)": [2.14], "Si28–Co(s)": [2.46], "C33–Co(s)": [2.18], "H36–Co(s)": [1.81]}, "own_bonds_Å": {"C1–C5": 1.52, "C5–N6": 1.39, "N6–C7": 1.5, "C7–C9": 1.53, "C7–C13": 1.53, "C5–N17": 1.48, "N17–C18": 1.53, "C18–C20": 1.52, "C18–C24": 1.53, "N17–Si28": 1.87, "Si28–C29": 1.92, "Si28–C33": 2.09, "C33–H36": 1.17, "Si28–C37": 1.93}, "bader_charge_e": -0.55, "bader_charges_e": {"C1": 0.02, "C5": 0.57, "N6": -1.04, "C7": 0.29, "C9": 0.01, "C13": 0.02, "N17": -1.29, "C18": 0.28, "C20": -0.01, "C24": 0.02, "Si28": 2.45, "C29": -0.71, "C33": -0.63, "C37": -0.63}, "work_function_eV": {"clean": 5.22, "with_it": 3.72}, "d_band_centre_of_the_bonded_atoms_when_clean_eV": -1.39, "moment_of_the_cell_μB": {"clean": 165.6, "with_it": 163.74}, "largest_move_of_a_slab_atom_Å": 0.28, "wavenumbers_cm-1": "218i 59 62 77 84 98 127 133 139 164 172 184 192 196 216 224 226 247 261 266 280 286 295 320 322 333 358 358 372 381 390 392 414 447 468 495 548 589 601 616 641 657 713 730 743 755 791 802 824 835 861 874 891 898 923 926 965 995 1080 1084 1094 1097 1119 1134 1142 1184 1194 1216 1240 1249 1300 1320 1328 1335 1339 1348 1360 1365 1367 1389 1392 1403 1407 1414 1418 1422 1429 1433 1436 1443 1451 1458 1462 1470 2054 2479 2810 2833 2890 2891 2906 2926 2931 2933 2939 2947 2962 2976 2984 2993 3000 3004 3021 3027 3030 3037 3049 3050 3071 3123", "structure_Å": "C1 0.00 0.00 3.20; H2 -0.37 -1.02 3.27; H3 -0.06 0.44 4.21; H4 1.05 -0.06 2.90; C5 -0.81 0.79 2.19; N6 -0.38 2.04 1.76; C7 0.62 2.90 2.47; H8 1.10 3.53 1.65; C9 -0.07 3.98 3.30; H10 -0.40 3.59 4.28; H11 0.65 4.80 3.49; H12 -0.93 4.40 2.77; C13 1.82 2.31 3.21; H14 2.53 3.13 3.37; H15 1.55 1.90 4.20; H16 2.34 1.54 2.62; N17 -2.28 0.62 2.27; C18 -2.96 1.76 3.03; H19 -2.64 2.65 2.45; C20 -4.48 1.72 3.00; H21 -4.88 1.53 1.98; H22 -4.91 0.99 3.69; H23 -4.86 2.72 3.28; C24 -2.50 1.95 4.48; H25 -2.99 1.25 5.16; H26 -1.41 1.86 4.60; H27 -2.78 2.97 4.79; Si28 -2.94 -1.12 2.51; C29 -1.76 -2.62 2.66; H30 -0.85 -2.62 2.02; H31 -2.35 -3.51 2.38; H32 -1.43 -2.76 3.71; C33 -4.89 -1.75 2.09; H34 -5.47 -0.95 2.58; H35 -4.76 -2.57 2.82; H36 -5.67 -2.32 1.43; C37 -3.40 -1.14 4.38; H38 -3.62 -2.19 4.64; H39 -2.51 -0.85 4.96; H40 -4.24 -0.53 4.71; Co(s) -0.06 0.72 0.28; Co(s) -1.28 2.87 0.11; Co(s) 1.23 2.88 -0.07; Co(s) -2.58 0.68 0.15; Co(s) -3.80 -1.46 0.23; Co(s) -6.27 -1.42 -0.02"}}, "notes": ["Si(CH3)3(N(C(CH3)(NCH(CH3)2))(CH(CH3)2))* is taken as it lands from the gas, with no full bond from its Si to the slab. A form with one may be much lower, and may be the one in which it lands on another face.", "Whatever has over nine atoms other than H is in a wider cell than the rest. Each energy is taken against its own cell's clean slab.", "In RPBE the reactant lies above the free molecule at this structure, so that method's rates here mean little."], "doubts": ["Some of these results are doubtful; see the notes after them."], "notes_on_the_results": {"doubts": ["The top changes the cell's moment by -1.9 μB in rev-vdW-DF2, but by +0.2 in r²SCAN+rVV10, so their magnetic states may differ."]}, "run_times": ["a search for a fragment's poses with the learned potential PET-MAD (140 atoms): 1,557 s on 16 vCPUs (AMD EPYC).", "a search for a step's saddles with the learned potential PET-MAD (140 atoms): 10,711 s on 16 vCPUs (Intel Xeon).", "rev-vdW-DF2 search for a saddle and its ends in our DFT code, with the learned potential PET-MAD choosing the steps, 2 runs (140 atoms): 2,791 to 4,759 s each on 16 vCPUs (AMD EPYC, Intel Xeon).", "rev-vdW-DF2 relaxation of a slab in our DFT code (100 atoms): 225 s on 16 vCPUs (AMD EPYC).", "rev-vdW-DF2 single point on a slab in our DFT code, with a search for lower electronic states, 3 runs (100 to 140 atoms): 424 to 685 s each on 16 vCPUs (Intel Xeon).", "r²SCAN+rVV10 single point on a slab in our DFT code, with a search for lower electronic states, 2 runs (100 to 140 atoms): 836 to 2,644 s each on 16 vCPUs (Intel Xeon).", "optB88-vdW single point on a slab in our DFT code, with a search for lower electronic states, 2 runs (100 to 140 atoms): 289 to 720 s each on 16 vCPUs (AMD EPYC, Intel Xeon).", "RPBE single point on a slab in our DFT code, with a search for lower electronic states, 2 runs (100 to 140 atoms): 297 to 355 s each on 16 vCPUs (AMD EPYC).", "searches for saddles and their ends with a learned potential, and not DFT (140 atoms): 38 s on one shared H100.", "rev-vdW-DF2 force constants of an adsorbate by finite differences in our DFT code, 7 runs (140 atoms): 1,464 to 6,204 s each on 16 vCPUs (AMD EPYC, Intel Xeon)."]}